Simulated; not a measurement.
{"formula": "YbIn3", "space_group": "Pm-3m", "property": "electric field gradients and quadrupole couplings", "method": {"name": "r²SCAN", "program": "dft", "known_error": "In our tests on 74 crystals, 83 quadrupole couplings of various elements lay typically 10% from the measured ones, and within 25% four times in five, though small ones can be far off."}, "notes": ["The gradients are for atoms at rest. Vzz is the tensor's principal value of largest size. A coupling is the size of eQVzz/h, for the isotope's tabulated quadrupole moment Q (Stone, IAEA, INDC(NDS)-0833, 2021).", "Spin–orbit coupling is left out, which can move the gradients at and beside Yb and In. In our tests it moved some heavy elements' by next to nothing, and Bi's in Bi₂Se₃ by over half.", "The remaining notes are on the crystal's structure and ground state.", "r²SCAN binds trivalent Yb too weakly, by about 0.6 eV for each Yb atom beyond its usual error, and divalent YbCl₂ by 0.4, in our tests against measurement. It also puts Yb's filled 4f levels too high, which narrows the gap of a compound of divalent Yb or closes it."], "caution": "The crystal's structure or ground state is in some doubt; see the notes after the results.", "structure": {"cell": {"a": 4.605}, "sites": [["Yb", "1a", 0, 0, 0], ["In", "3c", 0, 0.5, 0.5]], "relaxed_in": "r²SCAN", "starting_structure": "a measured one from the Crystallography Open Database"}, "values": {"sites": {"Yb": {"Vzz_1e21_V_per_m2": 0.0}, "In": {"Vzz_1e21_V_per_m2": 9.25, "asymmetry": 0.0, "Vzz_axis": "along ⟨100⟩", "isotope": "115In", "quadrupole_coupling_size_MHz": 173, "highest_NQR_line_MHz": 28.8}}}, "ground_state": {"method": "r²SCAN", "program": "dft", "energy_above_hull_meV_per_atom": 0, "magnetic_order": "none"}, "notes_on_the_results": {"notes": ["Among the atoms of In, Vzz lies along 3 different directions.", "By Löwdin's projections, In's p orbital along the axis of Vzz holds 0.53 electrons, and the two across it 0.69 each on average. These counts move charge from anions to cations, so they compare only between sites with like neighbours, and to about 0.03 electron. In our tests an imbalance of under 0.2 electron followed the gradient poorly.", "The remaining notes are on the crystal's structure and ground state.", "Learned potentials relaxed some other structures of this formula and put them higher, and DFT didn't calculate them, so one may still be lower.", "Spin–orbit coupling takes the ground state's density of states at the Fermi level from 0.40 to 0.54 per eV per atom."]}, "run_times": {"this_property": ["r²SCAN single point with electric field gradients, 2 runs (4 atoms): 20 s (4,394 k-points) and 35 s (9,826 k-points) on 4 vCPUs (AMD EPYC).", "r²SCAN single point (4 atoms, 2,000 k-points): 28 s on 4 vCPUs (Intel Xeon).", "Together these used 5.5 vCPU-minutes."]}}